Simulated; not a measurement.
{"what": "Modifying a surface, as before an etch: O replaced by 2 F, on bare α-MoO₃(010)", "coverage": "4 exchanges in the cell, which is 3.1 per nm², or 4/9 for each (1×1) cell of the unreconstructed face", "series": "The coverage changes, through 1, 2, 4, 7, 9 and 14 in the cell.", "method": "Plane-wave PAW DFT in our DFT code, with a smooth cutoff centred on 570 eV, a Γ-centred 2×2 mesh, a dipole correction, and Gaussian smearing of 0.02 eV, extrapolated to zero. Slabs and gases were relaxed in r²SCAN+rVV10. RPBE, rev-vdW-DF2 and HSE06 are single points on the r²SCAN+rVV10 structures and lattice, and of those only rev-vdW-DF2 has dispersion. The cell keeps the untreated lattice, so a modified layer can be strained. Energies have no zero-point, thermal or spin–orbit terms, and none is a barrier. Each slab's energy had a search for lower electronic states, spin-polarised ones included (a lighter one in HSE06). Each gas is the lowest of a few shapes, in each functional's own lowest spin, which needn't be the measured ground state.", "starting_surface": "Mo₁₈O₅₄, over 129.2 Å². The slab was cut from the bulk crystal, with one double layer of octahedra, of which the lower Mo and two in three of their O are held. The face's indices are those of the setting Pbnm. The slab is one sheet, which is too thin for a step that removes Mo.", "search": "Basin hopping with short anneals, on the learned potentials PET-MAD-XS and PET-MAD-S (1.6), which have no spin, tried 6,741 structures, with the added atoms on the surface, in its bonds and beneath it. From the lowest, 200 more were tried on another learned potential. In at least one round the lowest there didn't count, as part of its layer had come off or stood too high. The lowest structures at a neighbouring coverage (after a further search) and with other added elements were also tried here, first on a learned potential. The structure shown was missed by this coverage's own search, and found by a further search from a neighbouring coverage's lowest. The surface's own atoms could move, but none was added or lost beyond the exchange, which fixes only the net composition. A structure didn't count if a molecule had come off, if two like added atoms had bonded, if one lay among the held atoms, or if it stood over 6 Å above the starting top. DFT calculated 24 of them and relaxed 18, with PET-MAD-S choosing the optimiser's steps. The lowest in this cell needn't be the real surface's form, nor one that it can reach.", "known_errors": "This surface's values haven't been checked against measurements. On elemental metals, r²SCAN+rVV10 overbound 14 measured adatoms by a mean 12% of their bonds (0.41 eV), and RPBE erred by 5%. Against nine measured enthalpies of reactions among main-group gases, the bare electronic energies were off by a mean 2% (0.16 eV) in r²SCAN+rVV10, 8% in RPBE, 5% in rev-vdW-DF2 and 2% in HSE06. Against four of tungsten's fluorides, which also lack spin–orbit coupling, r²SCAN+rVV10 overbound by a mean 7% (0.9 eV). Removal energies haven't been checked against measurements, and aren't etch rates. They can jump by several eV between coverages, with how well the hole heals. Of about 1,600 whose remaining atoms another calculation also reached, a fifth were over 10% lower with the rest in its lowest known form. RPBE's removal energies can be far below the others'. In one test each on Si, TiN and HfO₂, relaxing the slabs in RPBE at its own volume raised them by 1, 5 and 19% (up to 0.65 eV), which closed under a fifth of that difference. A second search, twice as hard and from another seed, ended over 0.05 eV a cell above or below the first in 3 of 78 plain overlayers, and in 33 of 76 rebuilt layers. Those 33 differed by a median 3% of the mean reaction energy (0.04 eV), and four by over 10%. On the same structures and one k-point, VASP differed from our DFT code by a mean 0.7% in both 173 reaction energies (0.01 eV) and 100 removal energies (0.03 eV). Lower structures can still have been missed. A rebuilt layer's shift of levels depends on the structure that its search ended in, which all the methods share. In 76 such layers a second search moved it by a mean 22% (0.24 eV) in r²SCAN+rVV10, and by up to 2 eV, with a change of sign. It moved 78 plain overlayers' shifts by a mean 4%, and seven of those by 0.05 to 0.5 eV.", "doubts": ["Some of these results are doubtful; see the notes after them."], "lowest_structure_in_r²SCAN+rVV10": "Back bonds broken in the cell, besides those of the atoms that were exchanged: 0. Added atoms that lie beneath a neighbour: 1. Atoms other than H, N, O, S and halogens that lie over 1.2 Å from the starting places that they best match: 2 Mo (up to 5.9 Å; 1 lifted by over 1.5 Å, and at most 3.5).", "reaction_energies_eV (negative is downhill)": [{"reaction": "O(surface) + 2 HF(g) → 2 F(surface) + H₂O(g)", "mean_from_the_starting_surface": {"r²SCAN+rVV10": -0.45, "RPBE": -0.41, "rev-vdW-DF2": -0.35, "HSE06": -0.32}, "methods_on_its_sign": "they agree", "mean_from_2_to_4_in_the_cell": {"r²SCAN+rVV10": -0.58, "RPBE": -0.72, "rev-vdW-DF2": -0.5, "HSE06": -0.58}}, {"reaction": "O(surface) + F₂(g) → 2 F(surface) + 1/2 O₂(g)", "mean_from_the_starting_surface": {"r²SCAN+rVV10": -3.59, "RPBE": -3.45, "rev-vdW-DF2": -3.34, "HSE06": -3.52}, "methods_on_its_sign": "they agree"}], "the_modified_layer": {"about": "All in r²SCAN+rVV10, as means over each group. For the surface's own atoms, two numbers are the values before and after the modification. Bonds are judged by distance. A back bond joins two of the starting surface's atoms, other than H and terminal groups, and counts as broken once it's 25% longer or another atom has gone into it. ICOHP (more negative for a stronger covalent bond, and not a bond energy) and the bond order ICOBI come from our DFT code's own, still provisional projection, and compare only between bonds of the same elements. Bader's charges are left out where their basins are in doubt. Löwdin's depend on the projection, and show only trends.", "added_atoms": [{"atoms": "6 F, bonded to 1 Mo", "height_over_those_Å": -0.1, "Bader_charge_e": -0.6, "Löwdin_charge_e": -0.41, "F–Mo": {"length_Å": 1.87, "range_Å": [1.83, 1.92], "ICOHP_eV": -5.54, "ICOBI": 0.7}}, {"atoms": "1 F, bonded to 2 Mo", "height_over_those_Å": 0.95, "Bader_charge_e": -0.71, "Löwdin_charge_e": -0.5, "F–Mo": {"length_Å": 2.18, "range_Å": [1.97, 2.39], "ICOHP_eV": -2.62, "ICOBI": 0.29}}, {"atoms": "1 F, bonded to 1 Mo, with at least one of those over 0.6 Å above it", "height_over_those_Å": -0.73, "Bader_charge_e": -0.58, "Löwdin_charge_e": -0.4, "F–Mo": {"length_Å": 1.852, "ICOHP_eV": -5.81, "ICOBI": 0.76}}], "lowest_and_highest_added_atom_over_the_starting_top_Å": [-2.2, 2.68], "mean_distance_to_the_nearest_like_added_atom_Å": {"F": 2.72}, "the_surface's_atoms": [{"atoms": "6 Mo, bonded to 1 F of the added atoms", "rise_Å": 0.16, "Bader_charge_e": [2.8, 2.85], "change_of_Löwdin_charge_e": 0.06, "back_bonds_an_atom": {"before": 4.0, "kept": 3.2, "lost_in_the_exchange": 0.8, "new": {"O": 0.5}}, "kept_back_bonds": {"to": "O", "length_Å": [1.942, 1.934], "ICOHP_eV": [-5.81, -5.84], "ICOBI": [0.817, 0.816]}}, {"atoms": "1 lifted Mo, bonded to 3 F of the added atoms", "rise_Å": 3.5, "Bader_charge_e": [2.8, 2.99], "change_of_Löwdin_charge_e": 0.24, "back_bonds_an_atom": {"before": 4.0, "kept": 1.0, "lost_in_the_exchange": 3.0}, "kept_back_bonds": {"to": "O", "length_Å": [2.18, 1.951], "ICOHP_eV": [-2.73, -4.95], "ICOBI": [0.293, 0.648]}}], "broken_back_bonds_in_the_cell": 0}, "levels_eV": {"about": "The edges are the highest filled and lowest empty levels on the mesh, from the vacuum over the top face. The whole slab's are often states of its untreated back, so the upper half's take only levels with a third or more of their weight above about the starting slab's middle, and can jump by 1 eV or more as a level crosses that share. They are a thin slab's, which may be surface states, and aren't the bulk's ionisation energy or electron affinity.", "edges": {"r²SCAN+rVV10": {"before": {"whole_slab": [-8.9, -6.58], "upper_half": [-8.9, -6.58]}, "after": {"whole_slab": [-8.59, -6.63], "upper_half": [-9.03, -6.63]}}, "HSE06": {"before": {"whole_slab": [-9.62, -6.35], "upper_half": [-9.62, -6.35]}, "after": {"whole_slab": [-9.3, -6.41], "upper_half": [-9.78, -6.41]}}}, "rise_of_the_vacuum_level_over_the_held_atoms'_potential": {"r²SCAN+rVV10": -0.25, "RPBE": -0.24, "rev-vdW-DF2": -0.24, "HSE06": -0.23}}, "other_structures": {"others_that_r²SCAN+rVV10_relaxed_to_within_0.01_to_0.2_eV_a_cell": 4, "some_with_other_sites_or_bonds (which needn't be the next lowest)": [{"r²SCAN+rVV10_energy_above_this_one_eV_a_cell": 0.15, "added_atoms": "4 F bonded to 1 Mo; 3 F bonded to 2 Mo; 1 F bonded to 1 Mo, with at least one of those over 0.6 Å above it. Broken bonds of the surface's own: 1."}, {"r²SCAN+rVV10_energy_above_this_one_eV_a_cell": 0.16, "added_atoms": "8 F bonded to 1 Mo. Broken bonds of the surface's own: 0."}, {"r²SCAN+rVV10_energy_above_this_one_eV_a_cell": 0.63, "added_atoms": "7 F bonded to 1 Mo; 1 F bonded to 2 Mo. Broken bonds of the surface's own: 0."}]}, "structure": {"about": "Relaxed in r²SCAN+rVV10, in Cartesian Å, and without its 9 deepest atoms.", "cell": [[11.036, 0.0, 0.0], [0.0, 11.71, 0.0], [0.0, 0.0, 26.0]], "added": ["F 0.84 8.50 10.91", "F 1.61 6.13 10.13", "F 2.66 9.50 9.34", "F 4.76 9.10 7.41", "F 4.60 2.02 6.28", "F 2.71 11.64 6.03", "F 2.71 7.81 6.03", "F 6.47 11.68 6.02"], "others": ["O 3.45 7.77 11.28", "Mo 2.33 7.83 10.07", "O 6.01 6.76 8.62", "O 3.41 7.16 8.58", "O 4.59 3.81 8.27", "O 8.31 4.00 8.25", "O 0.89 4.03 8.23", "O 8.27 0.09 8.23", "O 0.90 0.10 8.22", "O 8.35 7.99 8.20", "O 0.84 7.90 8.19", "Mo 4.88 7.24 7.51", "Mo 4.60 3.84 6.61", "Mo 8.30 4.18 6.59", "Mo 0.91 4.19 6.58", "Mo 8.28 0.27 6.58", "Mo 0.90 0.29 6.57", "Mo 8.19 8.13 6.54", "Mo 0.82 8.10 6.50", "O 4.57 5.79 6.43", "O 8.32 5.90 6.38", "O 0.96 2.02 6.37", "O 8.25 2.00 6.36", "O 0.95 5.93 6.34", "O 0.91 9.82 6.33", "O 8.26 9.87 6.29", "O 6.45 7.72 6.14", "O 6.43 3.89 6.09", "O 10.12 0.02 6.08", "O 2.77 3.88 6.08", "O 10.13 3.86 6.05", "O 10.10 7.80 6.01", "O 0.90 7.80 4.26", "O 0.90 0.00 4.24", "O 8.29 7.80 4.22", "O 8.29 0.01 4.22", "O 8.27 3.89 4.22", "O 4.59 3.88 4.22", "O 0.92 3.89 4.21", "O 4.58 7.77 4.08", "O 4.59 11.67 4.05", "O 2.75 1.87 3.88", "O 2.75 5.77 3.88", "O 2.75 9.67 3.88", "O 6.43 1.87 3.88", "O 6.43 5.77 3.88", "O 6.43 9.67 3.88", "O 10.11 1.87 3.88", "O 10.11 5.77 3.88", "O 10.11 9.67 3.88", "Mo 2.75 3.60 3.66", "Mo 2.75 7.51 3.66", "Mo 2.75 11.41 3.66", "Mo 6.43 3.60 3.66", "Mo 6.43 7.51 3.66", "Mo 6.43 11.41 3.66", "Mo 10.11 3.60 3.66", "Mo 10.11 7.51 3.66", "Mo 10.11 11.41 3.66"]}, "beyond_DFT": {"method": "The RPA is exact exchange and the random-phase approximation's correlation on PBEsol's orbitals, in our DFT code, as single points without spin on the r²SCAN+rVV10 structures, and rSE adds renormalised single excitations. The slabs have one shifted k-point, or 2×2 where that needed a large correction, and 10 Å or more of vacuum, and the response a cutoff of 200 eV, with our DFT code's own corrections for the mesh and that cutoff. A 2×2 mesh moved three such energies by at most 2%, and six with large corrections by 1 to 22% (about 0.02 eV at most). 400 eV moved three on Si(100) by about 1%. These values haven't been checked against measurements.", "k_mesh": "1×1", "reaction": "O(surface) + 2 HF(g) → 2 F(surface) + H₂O(g)", "mean_from_the_starting_surface_eV": {"RPA": -0.02, "RPA+rSE": -0.5}, "doubts": ["rSE may overbind on a metal with an empty d shell: against 13 measured adsorptions on TiO₂ it did so by a mean 29% (0.23 eV), where the plain RPA erred by 8%."]}, "notes_on_the_results": {"doubts": ["An added atom is bonded to a held one, so the slab is thin for this layer."]}, "run_times": ["r²SCAN+rVV10 relaxation of the starting surface in our DFT code, with other functionals' single points (72 atoms): 564 s on 16 vCPUs (AMD EPYC).", "r²SCAN+rVV10 relaxations of a gas in our DFT code, with other functionals' single points, 4 runs (2 to 3 atoms): 143 to 1,851 s each on 8 vCPUs (AMD EPYC).", "relaxations with the treatment undone, on the learned potential PET-MAD-S (1.6): 83 s on 16 vCPUs (Intel Xeon 6975P-C).", "HSE06 single points in our DFT code, from r²SCAN+rVV10's states (72 atoms): 723 s on 32 vCPUs (AMD EPYC 9755).", "basin hopping on the learned potentials PET-MAD-XS and PET-MAD-S (1.6), 3 runs (76 atoms): 1,161 to 2,211 s each on 16 vCPUs (AMD EPYC, Intel Xeon).", "random changes to structures, with no calculation: 8 s on 4 vCPUs (Intel Xeon).", "relaxations with a learned potential, and not DFT, 5 runs (76 atoms): 1 to 34 s each on one shared H100.", "r²SCAN+rVV10 relaxations of a coverage's candidates in our DFT code, with other functionals' single points, 2 runs (76 atoms): 1,243 to 2,422 s each on 16 vCPUs (AMD EPYC, Intel Xeon 6975P-C).", "HSE06 single points in our DFT code, from r²SCAN+rVV10's states (76 atoms): 34 s on one H100.", "the RPA on PBEsol's orbitals, in our DFT code, 3 runs (3 to 76 atoms): 14 to 60 s each on one H100.", "the RPA on PBEsol's orbitals, in our DFT code (2 atoms): 10 s on one H200."]}